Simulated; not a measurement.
{"series": "The residual resistivity of Rh2Si (space group Pnma) as it loses its order", "what_changes": "the long-range chemical order, and lastly the lattice", "about": "These values are gathered from the members' own records, and the series may have further members that aren't given here. A pair of members is compared in the methods that have both. The methods disagree on it if two put it in opposite orders, each by more than any stated margin, and it's otherwise too close to tell if one is within that margin. Signs are counted likewise. A percentage is null where the mean size is within the margin. Agreement between methods doesn't show that they're right.", "quantities": [{"quantity": "the residual resistivity, in µΩ·cm", "methods_and_checks": [{"for": ["an order of 0.74"], "about": "The Kubo–Greenwood formula on plane-wave DFT in VASP, with our own extrapolation from an added scattering rate η to none, in three random supercells of about 200 sites, with their atoms at rest after relaxations by a learned potential and then PBEsol. The cells' scatter leaves a value unsure by several per cent or more, in all the methods alike, so close members' order is unsure. We didn't calculate whether a crystal would hold so much disorder. We compared about 680 of our results with about 3 defects for each 100 sites, in PBEsol, with the dilute limit by another method and program, which they needn't match exactly. In hosts with ample carriers, about 530 defects with no spin gave a median of 0.99 times that limit, with four fifths between 0.78 and 1.22 times, and all between 0.3 and 2.5. Another 70 weak scatterers, whose limit is under 5 µΩ·cm, gave 0.8 to 2.3 times, and 34 that were run with spin 0.2 to 1.9. In semimetals and other hosts with few carriers, 46 gave 0.1 to 3.3 times. That leaves out the cases that we call unresolved and ten whose guests lay in another place, and no larger amount was compared. The functionals share these errors, so their spread is no bound on them. This method narrowly passed its lab check on crystals. r²SCAN (or PBEsol, for three with moments) was off by a factor of 1.32 on average, where our limit for passing is 1.35, against the measured residual resistivities of 21 crystals with 2 to 26% of vacancies or solutes. It gave 0.6 to 1.3 times the measured value, but 3.5 times for one nitride whose perfect crystal is unstable. It put in the right order all ten pairs that differ only in amount, and whose measured values differ by over 20%. None had interstitials or exchanged atoms, and none was of NiAl, TiN, Ru, Mo, Rh or Ir."}, {"for": ["amorphous"], "about": "The Kubo–Greenwood formula on plane-wave DFT in VASP, with our own extrapolation from an added scattering rate η to none, in three glasses of about 140 atoms that a learned potential quenched, with their atoms at rest after relaxations by a learned potential and then PBEsol. The cells' scatter leaves a value unsure by several per cent or more, in all the methods alike, so close members' order is unsure. We haven't tested the size of the glass's cell, or the speed of its quench. This method missed its lab check on glasses. r²SCAN (or PBEsol, for one with moments) was off by a factor of 1.5 on average, where our limit for passing is 1.35, against the measured resistivities of 14 amorphous alloys of transition metals with Si, Al or N. It was too low for 12 of them, and sevenfold too low for the richest in Si. It also put two of Ti with Si in the wrong order, among three pairs that differ only in composition. All were of two elements, only one had N, and none had Cu, Ru, Rh, Ir, B, C, O or two transition metals."}], "members": [{"member": "an order of 0.74", "note": "The perfect crystal should give zero, but gives 20 µΩ·cm in r²SCAN, 21 µΩ·cm in PBEsol and 21 µΩ·cm in LDA, as the fit can take low transitions between a crystal's own bands for scattering, and a distorted host may truly scatter. But these cells' spectrum in PBEsol is flat on average up to 0.3 eV, and each method's value is within 10% of what its lowest 0.05 eV gives with no fit, so the fit probably doesn't err so here. Even with no defects, the shaken crystal's atoms ended 0.04 Å (rms) from the sites that another functional gave, so the host is unstable, or its structure depends on the functional. Its own distortion is in these values and in the perfect crystal's.", "r²SCAN": 147.0, "PBEsol": 145.0, "LDA": 144.0}, {"member": "amorphous", "r²SCAN": 144.0, "PBEsol": 142.0, "LDA": 142.0}], "agreement": {"margin": 2.0, "all methods": {"on_each_member's_sign": {"agree": 2, "disagree": 0}, "on_each_pair's_order": {"agree": 0, "disagree": 0, "too_close_to_tell": 1}}, "PBEsol against r²SCAN": {"on_each_member's_sign": {"agree": 2, "disagree": 0}, "on_each_pair's_order": {"agree": 1, "disagree": 0}, "mean_difference": -2.0, "mean_absolute_difference_as_percent_of_the_mean_size": 1.4, "mean_absolute_difference_in_changes_between_members_as_percent_of_their_mean_size": 0.0}, "LDA against r²SCAN": {"on_each_member's_sign": {"agree": 2, "disagree": 0}, "on_each_pair's_order": {"agree": 0, "disagree": 0, "too_close_to_tell": 1}, "mean_difference": -2.5, "mean_absolute_difference_as_percent_of_the_mean_size": 1.7, "mean_absolute_difference_in_changes_between_members_as_percent_of_their_mean_size": 33.3}}}]}